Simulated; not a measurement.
{"formula": "V4OF11", "space_group": "P1", "property": "Bader charges", "method": {"name": "r²SCAN+U (U = 1 eV on V), with Bader's analysis of the density", "program": "our DFT code", "known_error": "In our tests on over 100 crystals, our DFT code's and VASP's mean charges of an element differed by 0.01 e in the median, and by about 0.3 e at most, in perchlorates, where our DFT code's match a calculation with all the electrons."}, "notes": ["Sites are numbered by element in the order of the structure's list, and are given only where an element's atoms differ by 0.05 e or more.", "A Bader charge is not an oxidation state: in a salt it's usually smaller, and in an alloy it also counts how the atoms share the space.", "Our own script averages the atoms' charges, and gives any maximum of the density on a bond between two like atoms of a non-metal or metalloid to those atoms.", "The remaining notes are on the crystal's structure and ground state.", "In our tests on five chlorides and bromides, the gap in r²SCAN with a U was up to 1.5 eV too narrow. We have tested no fluoride, whose gap may be several eV too narrow.", "r²SCAN+U can choose the wrong magnetic order, or give one to a crystal that really has none."], "caution": "The crystal's structure or ground state is in some doubt; see the notes after the results.", "values": {"mean_charges_e": {"V": 2.2, "O": -0.91, "F": -0.72}, "charges_of_unlike_sites_e": {"V1": 2.19, "V2": 2.16, "V3": 2.3, "V4": 2.17, "V5": 2.17, "V6": 2.29, "V7": 2.18, "V8": 2.16}, "mean_basin_volumes_Å3": {"V": 7.5, "O": 14.7, "F": 14.0}}, "structure": {"cell": {"a": 5.064, "b": 5.336, "c": 17.003, "alpha": 88.67, "beta": 81.93, "gamma": 61.59}, "sites": [["V", "1a", 0, 0, 0], ["V", "1a", -0.0009, 0.4947, 0.4983], ["V", "1a", 0.2327, 0.3501, 0.1201], ["V", "1a", 0.2509, 0.8719, 0.6254], ["V", "1a", 0.4951, 0.7387, 0.2459], ["V", "1a", 0.5039, 0.2601, 0.7575], ["V", "1a", 0.7439, 0.6185, 0.872], ["V", "1a", 0.7475, 0.1165, 0.3719], ["O", "1a", 0.0838, 0.1678, 0.0841], ["O", "1a", 0.5637, 0.411, 0.8313], ["F", "1a", 0.016, 0.1856, 0.5626], ["F", "1a", -0.0135, 0.8023, 0.4333], ["F", "1a", 0.0069, 0.6917, 0.0636], ["F", "1a", 0.0673, 0.9576, 0.2778], ["F", "1a", 0.0616, 0.4629, 0.7824], ["F", "1a", 0.0658, 0.6648, 0.5899], ["F", "1a", 0.4309, 0.7784, 0.9632], ["F", "1a", 0.4244, 0.5688, 0.1564], ["F", "1a", 0.4234, 0.0856, 0.6648], ["F", "1a", 0.4271, 0.2813, 0.4655], ["F", "1a", 0.4891, 0.0526, 0.1844], ["F", "1a", 0.5073, 0.4283, 0.31], ["F", "1a", 0.5011, 0.938, 0.8129], ["F", "1a", 0.4941, 0.5434, 0.6822], ["F", "1a", 0.5725, 0.7126, 0.5313], ["F", "1a", 0.5644, 0.9015, 0.3383], ["F", "1a", 0.5683, 0.2226, 0.0324], ["F", "1a", 0.9262, 0.8414, 0.9093], ["F", "1a", 0.9326, 0.3258, 0.4052], ["F", "1a", 0.9331, 0.5205, 0.2134], ["F", "1a", 0.9229, 0.0175, 0.7174], ["F", "1a", 0.9842, 0.3108, 0.9335]], "relaxed_in": "r²SCAN+U (U = 1 eV on V)", "starting_structure": "a calculated one from the Materials Project"}, "ground_state": {"method": "r²SCAN+U", "program": "our DFT code", "energy_above_hull_meV_per_atom": 2, "magnetic_order": "ferromagnetic", "kind_of_order_is_decided_in_this_method": false}, "notes_on_the_results": {"notes": ["The remaining notes are on the crystal's structure and ground state.", "The magnetic order is undecided, since the lowest states are too close to rank with confidence."]}, "run_times": {"this_property": ["Our DFT code, r²SCAN+U single point with Bader charges (32 atoms, 112 k-points, spin-polarised): 16 min on 16 vCPUs (Intel Xeon)."]}}